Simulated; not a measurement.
{"formula": "Tl4TmY3S8", "space_group": "R-3m", "property": "refractive index and optical absorption", "method": {"name": "r²SCAN+rVV10 by independent particles, moved to HSE06's gap, without excitons, local fields, phonons or spin–orbit coupling", "program": "our DFT code", "known_error": "We have no test with 4f electrons held in the core, and in our tests on 54 other crystals with direct gaps over 1.2 eV, it missed the refractive index measured below the gap by 3% on average."}, "notes": ["If p, d or f levels of Tl form a band edge, spin–orbit coupling mixes them, which can brighten a weak or forbidden transition, though not one that parity forbids, and can shrink the spread between polarisations. The 4f electrons of Tm are held in the core, so every transition from or to them is missing, and the real crystal can absorb light below these onsets.", "Spin–orbit coupling, which is left out, narrows the band gap by an estimated 0.14 eV, and may move the onsets by as much.", "The onsets share the error of HSE06's gap. In our tests on six semiconductors with 4f electrons in the core, HSE06's gap was narrower than the measured one, mostly an edge of absorption, by 0.35 eV on average and by up to 0.6.", "Coordinates of k are in the reciprocal axes of the conventional cell.", "The remaining notes are on the crystal's structure and ground state.", "Tm is calculated as trivalent, with its 4f electrons held in the core, so their moment and levels are left out. Its PAW file is pslibrary's, regenerated with an added f projector that was set by agreement with VASP.", "Tm's empty 4f level may really lie below the conduction band, and narrow the gap.", "The gap in r²SCAN+rVV10 is typically 20 to 30% too narrow, by our tests.", "With spin–orbit coupling a gap in r²SCAN+rVV10 is usually too narrow, so it needn't be nearer the real one than the gap without.", "The ground state's values with spin–orbit coupling are our DFT code's without it, plus the changes that VASP finds in r²SCAN, since our DFT code can't add it with our PAW files that hold 4f electrons in the core."], "caution": "The crystal's structure or ground state is in some doubt; see the notes after the results.", "values": {"refractive_index_at_long_wavelengths": 2.57, "electronic_permittivity": 6.59, "refractive_index_at_589_nm": 2.74, "refractive_index_at_589_nm_by_polarisation": {"across c": 2.7, "along c": 2.81}, "birefringence_at_long_wavelengths": 0.089, "birefringence_at_589_nm": 0.111, "abbe_number": null, "onset_of_direct_absorption_at_1_per_μm_eV": 3.33, "onset_above_band_gap_eV": 1.35, "onset_of_direct_absorption_at_10_per_μm_eV": 3.74, "direct_absorption_at_589_nm_per_μm": 0, "efficiency_of_an_ideal_solar_cell_0.5_μm_thick_by_direct_absorption_percent": 1.2}, "structure": {"cell": {"a": 7.954, "c": 22.376}, "sites": [["Tl", "3a", 0, 0, 0], ["Tl", "9e", 0.5, 0, 0], ["Tm", "3b", 0, 0, 0.5], ["Y", "9d", 0.5, 0, 0.5], ["S", "6c", 0, 0, 0.2335], ["S", "18h", 0.1648, 0.8352, 0.5663]], "relaxed_in": "r²SCAN+rVV10", "starting_structure": "a calculated one from the Alexandria database"}, "ground_state": {"method": "r²SCAN+rVV10", "program": "our DFT code", "energy_above_hull_meV_per_atom": 1, "magnetic_order_without_4f_moments": "none"}, "notes_on_the_results": {"notes": ["Every transition is moved up by 0.44 eV, which makes the least direct gap 2.35 eV, as in HSE06. The band gap in HSE06 is 1.98 eV, and without phonons nothing is absorbed between the two. The calculated cell is nearly 4 copies of a smaller one, whose bands it folds together, so the least direct gap here may be an indirect gap of that smaller cell.", "The transition across r²SCAN+rVV10's least direct gap, at the zone-boundary point k = (0, 0, 1.5) in this cell's folded zone, is forbidden or nearly so: its Kane energy 2|p|²/m is under 0.01 eV. The first transition at that point whose mean Kane energy is 1 eV or more lies 0.97 eV higher.", "Direct absorption that is under 1 per μm, but can still matter in a thick piece, begins at the least direct gap of 2.35 eV.", "Some polarisation reaches 1 per μm at 3.31 eV, and at 3.39 eV all of them do, a spread of 0.08 eV. By axis, it is first reached at 3.39 eV across c and 3.31 eV along c.", "Up to 9 eV, the mean ε₂, smoothed by 0.1 eV, has a peak of 16 at 4.7 eV.", "The mean index rises by 0.1445 from 656 to 486 nm, for an Abbe number of 12.0, which doesn't count, since the crystal absorbs at or near those wavelengths.", "Sunlight (AM1.5G) offers 15.1 mA/cm² above the band gap of 1.98 eV, of which a film 500 nm thick on a mirror, with no reflection at its front, absorbs 0.8 by direct transitions. With only the radiative loss of a perfect absorber with that gap, a film's efficiency would be 1.2%.", "The remaining notes are on the crystal's structure and ground state.", "The ground state's band edges weren't searched for again with spin–orbit coupling, so its gap with that may be too wide."]}, "run_times": {"this_property": ["Our DFT code, HSE06 single point with band energies (16 atoms, 25 k-points, bands at 1 k-point): 58 s on 16 vCPUs (Intel Xeon).", "Our DFT code, r²SCAN+rVV10 single point with independent-particle optics (16 atoms, 50 k-points, 167 bands, k·p interpolation between the k-points): 2.1 min on 4 vCPUs (Intel Xeon).", "Our DFT code, r²SCAN+rVV10 single point with independent-particle optics (16 atoms, 50 k-points, 1 k-point for the optics, 49 empty bands): 55 s on 4 vCPUs (Intel Xeon).", "Together these used 27 vCPU-minutes."]}}